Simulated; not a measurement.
{"formula": "Ba2Mg12Al5", "space_group": "R-3m", "property": "vacancy", "of": {"defect": "Mg vacancy", "site": ["Mg", "18h", 0.1634, 0.8366, 0.1788], "charge": 0}, "method": {"name": "r²SCAN supercell, relaxed in a fixed cell", "program": "dft", "known_error": "In 25 pure metals the vacancy's energy was 0.3 eV from the measured one on average and up to 1.1 eV off; no alloy or metallic compound was checked, and of magnetic compounds only two oxides, whose O vacancies were 0.3 and 0.9 eV too high."}, "notes": ["It is in a supercell of 57 atoms that repeats every 10.3 Å.", "Its cell was run without spin, so no moment was looked for.", "An element's sites are numbered in the order in which the structure lists them."], "caution": "Some of these results are doubtful; see the notes after them.", "structure": {"cell": {"a": 10.287, "c": 14.918}, "sites": [["Ba", "6c", 0, 0, 0.327], ["Mg", "18f", 0.2904, 0, 0], ["Mg", "18h", 0.1634, 0.8366, 0.1788], ["Al", "6c", 0, 0, 0.0911], ["Al", "9d", 0.5, 0, 0.5]], "relaxed_in": "r²SCAN", "starting_structure": "a calculated one from the Alexandria database"}, "values": {"formation_energy_with_its_atom_put_in_its_element_eV": 0.93, "the_same_with_no_atom_moved_eV": 0.97, "element_as": "hcp Mg (space group P6_3/mmc)", "change_of_net_moment_muB": null}, "ground_state": {"method": "r²SCAN", "program": "dft", "energy_above_hull_meV_per_atom": 35, "magnetic_order": "none"}, "notes_on_the_results": {"notes": ["Of the sites that DFT relaxed, the cheapest is Mg2.", "Relaxing moves the nearest atoms: 3 Al by between 0.07 Å inwards and 0.07 Å outwards; 6 Mg by 0.04 Å inwards on average.", "A learned potential (PET-OMat) gave DFT its first guesses, and found no other low minimum by pushing the atoms around this vacancy. Also relaxed: Mg1, 0.03 eV higher (its largest move is Mg's 0.24 Å).", "The crystal lies above a mixture that has elemental Mg, so Mg's chemical potential in it may be above the element's, which would raise the energy by as much."]}, "run_times": {"this_property": ["The learned potential PET-OMat, relaxations of a supercell with a vacancy (56 atoms, 2 defect positions): 42 s on 16 vCPUs (Intel Xeon).", "r²SCAN relaxation in a fixed cell, 3 runs (18 k-points, 4 steps): from 26 s to 36 s (both of those: 56 atoms) on 16 vCPUs (AMD EPYC), summing to 97 s.", "r²SCAN single point, 5 runs: from 9 s (19 atoms, 432 k-points) to 2.3 min (56 atoms, 144 k-points) on 16 vCPUs (AMD EPYC), summing to 5.1 min.", "r²SCAN single point (19 atoms, 54 k-points): 11 s on 4 vCPUs (AMD EPYC).", "Together these used 2.0 vCPU-hours.", "Its runs, timed or not, include those on the perfect crystal, but not any shared ones behind its element's energy."]}}